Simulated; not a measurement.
{"title": "The residual resistivity of Cu (fcc) with Zr on sites of Cu, 2.9 for each 100 of all its sites", "composition, at.%": {"Cu": 97.1, "Zr": 2.9}, "the perfect crystal": "Cu (fcc), Fm-3m (225)", "series": ["The residual resistivity of Cu (fcc) with Zr on sites of Cu", "The residual resistivity of Cu (fcc) with defects, about 3 for each 100 of all the crystal's sites", "The residual resistivity of metals with Zr on sites of the host, about 3 for each 100 of all the crystal's sites"], "method": "The Kubo–Greenwood formula, summed by our own script on the levels and velocities of plane-wave PAW DFT in VASP 6.6.1, in r²SCAN, PBEsol and LDA, all on structures that PBEsol relaxed at 400 eV on 2×2×2 k-points. Each method has one self-consistent run on each cell, on 8 other inequivalent k-points, at 400 eV, with a Gaussian smearing of 0.1 eV and the PBE PAW datasets Cu and Zr_sv. The runs have no spin, and no moments were tried. A periodic cell conducts perfectly by itself, so each one's conductivity, as a mean over directions, was summed with an added scattering rate η of 0.1 to 0.5 eV (a Lorentzian's half width), and fitted to 1/(ρ + aη) + cη. The result is the cells' mean ρ, and the extrapolation is our own. The atoms are at rest, so it leaves out phonons, as well as grain boundaries, surfaces, spin–orbit coupling and localisation beyond the cell.", "structures found by": "Three supercells of different shapes each had 208 Cu sites. In each, 6 random Cu atoms were replaced by Zr. Each cell was shaken and relaxed on the learned potential PET-MAD, and PBEsol then relaxed its atoms and its cell. The disorder is frozen in, and wasn't annealed. We didn't calculate whether the crystal would hold so much, or would hold it in this form, so a real film may instead have other defects, clusters or a second phase.", "our tests": "We compared about 680 of our results with about 3 defects for each 100 sites, in PBEsol, with the dilute limit by another method and program, which they needn't match exactly. In hosts with ample carriers, about 530 defects with no spin gave a median of 0.99 times that limit, with four fifths between 0.78 and 1.22 times, and all between 0.3 and 2.5. Another 70 weak scatterers, whose limit is under 5 µΩ·cm, gave 0.8 to 2.3 times, and 34 that were run with spin 0.2 to 1.9. In semimetals and other hosts with few carriers, 46 gave 0.1 to 3.3 times. That leaves out the cases that we call unresolved and ten whose guests lay in another place, and no larger amount was compared. The functionals share these errors, so their spread is no bound on them.", "lab check": "This method narrowly passed its lab check on crystals. r²SCAN (or PBEsol, for three with moments) was off by a factor of 1.32 on average, where our limit for passing is 1.35, against the measured residual resistivities of 21 crystals with 2 to 26% of vacancies or solutes. It gave 0.6 to 1.3 times the measured value, but 3.5 times for one nitride whose perfect crystal is unstable. It put in the right order all ten pairs that differ only in amount, and whose measured values differ by over 20%. None had interstitials or exchanged atoms, and none was of NiAl, TiN, Ru, Mo, Rh or Ir.", "results": {"r²SCAN": {"the residual resistivity, in µΩ·cm": 29.8, "the same from each cell alone, µΩ·cm": [35.4, 27.1, 27.0], "the same from η of 0.2 to 0.6 eV, µΩ·cm": 31.8, "the same for the perfect crystal, which should give zero, µΩ·cm": 0.0, "states at the Fermi level, per eV and atom": 0.32, "the perfect crystal's states there": 0.29}, "PBEsol": {"the residual resistivity, in µΩ·cm": 30.0, "the same from each cell alone, µΩ·cm": [35.6, 27.5, 27.0], "the same from η of 0.2 to 0.6 eV, µΩ·cm": 31.9, "the same for the perfect crystal, which should give zero, µΩ·cm": 0.0, "states at the Fermi level, per eV and atom": 0.34, "the perfect crystal's states there": 0.31}, "LDA": {"the residual resistivity, in µΩ·cm": 30.0, "the same from each cell alone, µΩ·cm": [35.4, 27.4, 27.3], "the same from η of 0.2 to 0.6 eV, µΩ·cm": 32.0, "the same for the perfect crystal, which should give zero, µΩ·cm": 0.0, "states at the Fermi level, per eV and atom": 0.33, "the perfect crystal's states there": 0.31}}, "the methods' range, as % of their mean": 1, "the resistivity over the number of defects for each 100 of all the sites, µΩ·cm": {"r²SCAN": 10, "PBEsol": 10, "LDA": 10}, "each element's rough share of the states at the Fermi level within the atoms' spheres, in r²SCAN, %": {"Cu": 91, "Zr": 9}, "the relaxed cells, in PBEsol": {"density, g/cm³": 9.2, "the perfect crystal's density, g/cm³": 9.37, "swelling over the perfect crystal with as many sites, % by volume (unsure by 0.5 points or more)": 3.1, "the largest principal strain of any cell against the perfect crystal, at equal volumes, % (unsure by up to 2 points)": 1.3, "rms move of the atoms from their sites, Å": 0.09, "shortest and typical distance from an atom of the first element to the nearest of the second, Å": {"Zr–Zr": [2.82, 3.99], "Zr–Cu": [2.52, 2.6], "Cu–Cu": [2.41, 2.48]}}, "the first cell": {"vectors, Å": [[3.566, -8.985, 9.004], [3.58, -7.2, -10.822], [12.538, 5.41, -0.003]], "atoms, Å": [["Cu", 16.18, -3.53, -8.96], ["Cu", 16.16, -5.44, -7.09], ["Cu", 16.1, -7.22, -5.37], ["Cu", 14.33, -10.8, -3.6], ["Cu", 16.12, -8.98, -3.59], ["Cu", 17.89, -7.17, -3.59], ["Cu", 14.39, -12.44, -1.75], ["Cu", 16.16, -10.71, -1.8], ["Cu", 17.92, -8.94, -1.78], ["Cu", 10.83, -5.35, -8.99], ["Cu", 12.53, -3.49, -8.98], ["Cu", 14.36, -1.78, -8.99], ["Cu", 9.03, -9.02, -7.12], ["Cu", 10.77, -7.21, -7.13], ["Cu", 12.47, -5.41, -7.11], ["Cu", 14.32, -3.56, -7.14], ["Cu", 8.95, -10.82, -5.4], ["Cu", 10.77, -9.01, -5.36], ["Cu", 12.53, -7.22, -5.35], ["Cu", 14.31, -5.41, -5.4], ["Cu", 16.08, -3.61, -5.36], ["Cu", 8.96, -12.57, -3.63], ["Cu", 10.7, -10.76, -3.59], ["Cu", 12.54, -9.01, -3.57], ["Cu", 14.32, -7.2, -3.59], ["Cu", 16.09, -5.39, -3.6], ["Cu", 8.82, -14.23, -1.78], ["Cu", 10.72, -12.59, -1.79], ["Cu", 12.52, -10.77, -1.79], ["Cu", 14.33, -8.98, -1.8], ["Cu", 16.11, -7.17, -1.8], ["Cu", 14.32, -10.7, 0.01], ["Cu", 16.13, -8.96, 0.0], ["Cu", 17.89, -7.14, 0.0], ["Cu", 5.31, -7.08, -8.91], ["Cu", 7.2, -5.28, -8.88], ["Cu", 8.99, -3.52, -8.96], ["Cu", 5.29, -9.04, -7.1], ["Cu", 7.18, -7.14, -7.17], ["Cu", 9.01, -5.36, -7.18], ["Cu", 10.76, -3.57, -7.2], ["Cu", 12.52, -1.77, -7.21], ["Cu", 14.31, 0.02, -7.18], ["Cu", 5.38, -10.83, -5.34], ["Cu", 7.16, -9.01, -5.45], ["Cu", 8.96, -7.21, -5.4], ["Cu", 10.71, -5.41, -5.36], ["Cu", 12.5, -3.61, -5.39], ["Cu", 14.28, -1.84, -5.44], ["Cu", 7.18, -10.8, -3.6], ["Cu", 8.92, -9.0, -3.62], ["Cu", 10.73, -7.21, -3.6], ["Cu", 12.52, -5.4, -3.61], ["Cu", 14.29, -3.59, -3.6], ["Cu", 7.11, -12.5, -1.79], ["Cu", 8.95, -10.79, -1.79], ["Cu", 10.73, -9.0, -1.81], ["Cu", 12.52, -7.19, -1.81], ["Cu", 14.31, -5.39, -1.82], ["Cu", 16.11, -3.59, -1.82], ["Cu", 7.11, -14.32, 0.05], ["Cu", 8.93, -12.54, 0.03], ["Cu", 10.74, -10.77, 0.0], ["Cu", 12.5, -8.96, -0.03], ["Cu", 14.31, -7.16, -0.04], ["Cu", 16.1, -5.36, -0.03], ["Cu", 12.56, -10.75, 1.78], ["Cu", 14.29, -8.93, 1.74], ["Cu", 16.1, -7.14, 1.73], ["Cu", 3.56, -7.19, -7.16], ["Cu", 5.39, -5.35, -7.2], ["Cu", 7.2, -3.54, -7.18], ["Cu", 5.39, -7.21, -5.42], ["Cu", 7.19, -5.38, -5.41], ["Cu", 8.97, -3.6, -5.42], ["Cu", 10.74, -1.8, -5.43], ["Cu", 12.44, 0.03, -5.5], ["Cu", 5.4, -9.03, -3.62], ["Cu", 7.16, -7.23, -3.63], ["Cu", 8.92, -5.44, -3.61], ["Cu", 10.69, -3.66, -3.61], ["Cu", 12.43, -1.88, -3.61], ["Cu", 5.35, -10.76, -1.81], ["Cu", 7.16, -9.0, -1.81], ["Cu", 8.96, -7.23, -1.81], ["Cu", 10.72, -5.41, -1.81], ["Cu", 12.5, -3.63, -1.81], ["Cu", 14.3, -1.87, -1.78], ["Cu", 7.15, -10.76, 0.01], ["Cu", 8.95, -8.99, 0.0], ["Cu", 10.73, -7.19, -0.01], ["Cu", 12.5, -5.38, -0.03], ["Cu", 14.31, -3.62, -0.01], ["Cu", 7.15, -12.54, 1.8], ["Cu", 8.95, -10.75, 1.8], ["Cu", 10.76, -8.97, 1.79], ["Cu", 12.52, -7.16, 1.77], ["Cu", 14.29, -5.36, 1.75], ["Cu", 16.11, -3.57, 1.76], ["Cu", 12.57, -8.96, 3.54], ["Cu", 14.32, -7.14, 3.51], ["Cu", 16.05, -5.34, 3.51], ["Cu", 3.63, -5.43, -5.5], ["Cu", 5.43, -3.59, -5.47], ["Cu", 7.23, -1.79, -5.47], ["Cu", 3.63, -7.26, -3.62], ["Cu", 5.39, -5.44, -3.65], ["Cu", 7.2, -3.62, -3.64], ["Cu", 8.97, -1.82, -3.65], ["Cu", 10.75, -0.01, -3.63], ["Cu", 12.39, 1.87, -3.64], ["Cu", 5.39, -7.22, -1.83], ["Cu", 7.2, -5.48, -1.82], ["Cu", 8.92, -3.63, -1.82], ["Cu", 10.69, -1.89, -1.83], ["Cu", 12.39, -0.06, -1.77], ["Cu", 5.37, -8.97, -0.03], ["Cu", 7.17, -7.22, -0.01], ["Cu", 8.96, -5.43, -0.01], ["Cu", 10.69, -3.6, -0.01], ["Cu", 12.49, -1.85, -0.03], ["Cu", 14.28, -0.06, -0.06], ["Cu", 5.36, -10.74, 1.76], ["Cu", 7.16, -8.98, 1.8], ["Cu", 8.98, -7.21, 1.8], ["Cu", 10.73, -5.37, 1.78], ["Cu", 12.5, -3.57, 1.77], ["Cu", 14.34, -1.83, 1.76], ["Cu", 7.15, -10.75, 3.6], ["Cu", 8.96, -8.97, 3.57], ["Cu", 10.77, -7.15, 3.59], ["Cu", 12.54, -5.33, 3.54], ["Cu", 14.31, -3.55, 3.55], ["Cu", 12.64, -7.14, 5.3], ["Cu", 14.3, -5.29, 5.36], ["Cu", 16.07, -3.55, 5.35], ["Cu", 17.86, -7.11, 3.49], ["Cu", 3.67, -3.64, -3.77], ["Cu", 5.48, -1.82, -3.74], ["Cu", 7.25, -0.01, -3.73], ["Cu", 3.64, -5.42, -1.82], ["Cu", 5.49, -3.71, -1.86], ["Cu", 7.17, -1.8, -1.86], ["Cu", 8.98, -0.06, -1.84], ["Cu", 10.69, 1.83, -1.79], ["Cu", 12.51, 3.64, -1.84], ["Cu", 3.58, -7.2, -0.03], ["Cu", 5.42, -5.45, 0.0], ["Cu", 7.19, -3.65, -0.02], ["Cu", 8.88, -1.83, -0.02], ["Cu", 10.66, -0.08, -0.03], ["Cu", 12.5, 1.76, -0.05], ["Cu", 5.35, -7.19, 1.77], ["Cu", 7.21, -5.44, 1.78], ["Cu", 8.92, -3.6, 1.79], ["Cu", 10.68, -1.79, 1.78], ["Cu", 12.53, -0.16, 1.79], ["Cu", 5.34, -8.97, 3.57], ["Cu", 7.13, -7.17, 3.54], ["Cu", 8.96, -5.36, 3.56], ["Cu", 10.73, -3.53, 3.55], ["Cu", 12.53, -1.81, 3.61], ["Cu", 14.29, -0.04, 3.62], ["Cu", 5.24, -10.82, 5.29], ["Cu", 7.13, -8.92, 5.33], ["Cu", 8.92, -7.13, 5.25], ["Cu", 10.76, -5.26, 5.29], ["Cu", 12.54, -3.53, 5.39], ["Cu", 14.32, -1.77, 5.4], ["Cu", 12.63, -5.25, 7.2], ["Cu", 14.38, -3.49, 7.2], ["Cu", 14.18, 1.76, -1.78], ["Cu", 5.44, -0.02, -1.99], ["Cu", 3.55, -3.77, 0.0], ["Cu", 5.47, -1.89, -0.02], ["Cu", 7.1, -0.01, 0.01], ["Cu", 8.95, 1.83, 0.02], ["Cu", 10.8, 3.7, -0.02], ["Cu", 3.54, -5.43, 1.82], ["Cu", 5.44, -3.74, 1.81], ["Cu", 7.11, -1.86, 1.83], ["Cu", 8.85, -0.08, 1.83], ["Cu", 3.56, -7.19, 3.59], ["Cu", 5.37, -5.42, 3.6], ["Cu", 7.16, -3.61, 3.6], ["Cu", 8.92, -1.82, 3.63], ["Cu", 10.72, -0.09, 3.7], ["Cu", 5.34, -7.15, 5.37], ["Cu", 7.16, -5.34, 5.34], ["Cu", 8.94, -3.57, 5.4], ["Cu", 10.73, -1.83, 5.47], ["Cu", 5.27, -8.9, 7.11], ["Cu", 7.21, -7.08, 7.07], ["Cu", 8.89, -5.26, 7.19], ["Cu", 1.65, -1.81, 0.01], ["Cu", 5.48, 2.01, 0.1], ["Cu", 1.64, -3.74, 1.81], ["Cu", 5.49, 0.07, 1.92], ["Cu", 3.55, -3.72, 3.69], ["Cu", 3.56, -5.43, 5.44], ["Cu", 3.56, -7.13, 7.22], ["Cu", 7.18, -16.12, -1.79], ["Zr", 14.27, 0.0, -3.63], ["Zr", 10.76, -7.09, 7.12], ["Zr", 3.54, -1.91, -1.88], ["Zr", 10.77, 1.78, 1.86], ["Zr", 3.63, 0.21, 0.0], ["Zr", 3.56, -1.9, 1.86]]}, "run_times": ["relaxations with the learned potential PET-MAD, and not DFT, 4 runs (208 atoms): 21 to 48 s each on 4 vCPUs (AMD EPYC, Intel Xeon).", "PBEsol relaxation, in VASP, 4 runs (208 atoms): 903 to 6,994 s each on 32 vCPUs (AMD EPYC, Intel Xeon).", "r²SCAN single point with optical matrix elements, in VASP, 6 runs (208 atoms): 2,275 to 7,698 s each on 32 vCPUs (AMD EPYC, Intel Xeon).", "PBEsol single point with optical matrix elements, in VASP, 6 runs (208 atoms): 2,152 to 4,036 s each on 32 vCPUs (AMD EPYC, Intel Xeon).", "LDA single point with optical matrix elements, in VASP, 6 runs (208 atoms): 2,284 to 4,015 s each on 32 vCPUs (AMD EPYC, Intel Xeon)."]}